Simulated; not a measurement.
{"formula": "NiB4O7", "space_group": "Cmcm", "property": "dielectric response", "method": {"name": "r²SCAN+U (U = 2.4 eV on Ni) finite displacements for the vibrations and the Born charges, by forces and Berry phases, and HSE06 perturbation theory for the electronic permittivity, at 0 K, in its magnetic order and averaged over that order's domains", "program": "dft", "known_error": "In our tests of this method on magnetic insulators in which HSE06 gave a value, most of them with a U, the electronic permittivity was typically 5% from the measured one (12 crystals, whose mean errors reached 10%), and the static one typically 7% (15, many measured at room temperature, whose mean errors reached 21%)."}, "notes": ["Perturbation theory here doesn't take r²SCAN with spin, so the electronic permittivity is HSE06's, on the same structure.", "The indices and the reflectance, at normal incidence, hold well below the gap and above the vibrations, and the polarisability is by Clausius and Mossotti's relation. A single permittivity is a mean over directions, and the single index and the reflectance follow from the mean electronic permittivity. The principal indices are listed lowest first, and the birefringence is their spread.", "Tensors have x along a and y in the plane of a and b, and a Born tensor is that of the atom at its site's listed position, with a row for each direction of the field. An element's sites are numbered in the structure's order.", "The listed frequencies are harmonic, at Γ and transverse, with each degenerate set given once. Stability away from Γ wasn't calculated.", "The remaining notes are on the crystal's structure and ground state.", "In our tests on oxides of divalent Mn or Ni, the gap in r²SCAN with a U was mostly too narrow, by up to 1.8 eV.", "r²SCAN+U can choose the wrong magnetic order, or give one to a crystal that really has none."], "caution": "The crystal's structure or ground state is in some doubt; see the notes after the results.", "values": {"static_permittivity": 7.11, "electronic_permittivity": 3.17, "ionic_permittivity": 3.94, "refractive_index": 1.78, "principal_refractive_indices": [1.765, 1.775, 1.801], "birefringence": 0.036, "reflectance_below_the_gap": 0.079, "electronic_polarisability_Å3_per_formula_unit": 8.96, "static_permittivity_tensor": [[6.83, 0, 0], [0, 6.95, 0], [0, 0, 7.54]], "electronic_permittivity_tensor": [[3.15, 0, 0], [0, 3.12, 0], [0, 0, 3.25]], "born_charges_e": [{"site": "Ni", "mean": 2.15, "tensor": [[2.24, 0, 0], [0, 1.87, 0], [0, 0, 2.35]]}, {"site": "B1", "mean": 2.56, "tensor": [[2.3, 0, 0], [0, 2.73, 0.13], [0, -0.04, 2.65]]}, {"site": "B2", "mean": 2.56, "tensor": [[2.66, -0.11, 0], [0.07, 2.54, 0], [0, 0, 2.5]]}, {"site": "O1", "mean": -1.74, "tensor": [[-2.3, 0, 0], [0, -1.78, 0], [0, 0, -1.13]]}, {"site": "O2", "mean": -1.82, "tensor": [[-1.91, 0.57, 0], [0.51, -1.43, 0], [0, 0, -2.11]]}, {"site": "O3", "mean": -1.76, "tensor": [[-1.51, 0.41, -0.11], [0.48, -1.94, -0.36], [-0.04, -0.44, -1.82]]}], "infrared_active_frequencies_cm-1": [210, 282, 289, 294, 377, 409, 458, 519, 546, 579, 636, 659, 681, 714, 723, 733, 750, 786, 837, 883, 1004, 1041, 1059, 1074, 1095, 1131, 1182], "permittivity_that_each_adds": [0.36, 0.32, 0.25, 0.04, 0.0, 0.0, 0.05, 0.01, 0.01, 0.12, 0.18, 0.0, 0.16, 0.39, 0.06, 0.38, 0.0, 0.17, 0.11, 0.55, 0.18, 0.2, 0.0, 0.11, 0.02, 0.21, 0.04], "other_optical_frequencies_cm-1": [160, 180, 201, 205, 287, 313, 351, 351, 374, 428, 462, 466, 477, 491, 501, 509, 550, 555, 558, 584, 638, 659, 662, 704, 722, 728, 757, 778, 818, 896, 928, 930, 966, 974, 994, 1032, 1084, 1107, 1113, 1136, 1151, 1182], "highest_polar_longitudinal_frequency_cm-1": 1340}, "structure": {"cell": {"a": 10.855, "b": 6.361, "c": 5.181}, "sites": [["Ni", "4c", 0, 0.2431, 0.25], ["B", "8e", 0.2017, 0, 0], ["B", "8g", 0.1159, 0.6847, 0.25], ["O", "4c", 0, 0.5675, 0.25], ["O", "8g", 0.2221, 0.5227, 0.25], ["O", "16h", 0.1266, 0.1859, 0.5229]], "relaxed_in": "r²SCAN+U (U = 2.4 eV on Ni)", "starting_structure": "a calculated one from the Materials Project"}, "ground_state": {"method": "r²SCAN+U", "program": "dft", "energy_above_hull_meV_per_atom": 5, "magnetic_order": "antiferromagnetic"}, "notes_on_the_results": {"notes": ["Of the 3.94 that the ions add to the mean permittivity, 0.55 comes from the vibration at 883 cm⁻¹ (kinetic energy 54% O and 46% B), 0.39 from that at 714 cm⁻¹ (62% O and 38% B) and 0.38 from that at 733 cm⁻¹ (84% B and 16% O). The lowest vibration that adds 0.1 or more is at 210 cm⁻¹ (71% Ni and 22% O), and adds 0.36. The polar vibrations' mean frequency, weighted by what each adds and taken over inverse squares, is 439 cm⁻¹.", "The lowest optical vibration's kinetic energy is 48% O and 45% Ni, and the highest one's 60% B and 40% O.", "The structure's symmetry forbids piezoelectricity.", "For comparison, the crystal was relaxed again and calculated wholly in PBEsol, with a U of 6.2 eV on Ni. Its volume there is 0.1% larger. That gives a mean electronic permittivity of 3.41 and a static one of 7.26, with the lowest vibration at 156 cm⁻¹. That relaxation, and any run in PBEsol with phonons or Berry phases, count in this record's times, but not in its values.", "The remaining notes are on the crystal's structure and ground state.", "The crystal lies 5 meV per atom above another structure of this formula, one from OQMD in space group P6_522."]}, "run_times": {"this_property": ["r²SCAN+U finite-difference Γ-point phonons with their ground state (48 atoms, 32 k-points, spin-polarised): 2.3 h on 16 vCPUs (AMD EPYC).", "r²SCAN+U single point with Berry-phase polarisation, 73 runs (48 atoms, 36 k-points, spin-polarised): 1.9 to 6.1 min each on 16 vCPUs, summing to 3.4 h.", "HSE06 single point (48 atoms, 12 k-points, spin-polarised): 47 s on 16 vCPUs (AMD EPYC).", "HSE06 DFPT permittivity and Born charges with their ground state (48 atoms, 12 k-points, spin-polarised): 21 min on 32 vCPUs (AMD EPYC).", "PBEsol+U single point, 2 runs (48 atoms, spin-polarised): 10 s (32 k-points) and 30 s (108 k-points) on 16 vCPUs (AMD EPYC).", "PBEsol+U relaxation (48 atoms, 32 k-points, spin-polarised, 5 steps): 18 s on 16 vCPUs (AMD EPYC).", "PBEsol+U single point with band energies, 3 runs (48 atoms, 108 k-points, spin-polarised): from 40 s (bands at 60 k-points) to 69 s (bands at 146 k-points) on 16 vCPUs (AMD EPYC), summing to 2.5 min.", "PBEsol+U DFPT Γ-point phonons, permittivity and Born charges with their ground state (48 atoms, 32 k-points, spin-polarised): 2.0 h on 16 vCPUs (AMD EPYC).", "Together these used 135 vCPU-hours."]}}